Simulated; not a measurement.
{"subject": "a clean grain boundary", "material": "Rh (fcc)", "boundary": "Σ3 (44-5)/(-2-27)[1-10] asymmetric tilt boundary", "method": "Plane-wave PAW DFT in our DFT code, at 0 K, without vibrations or spin–orbit coupling. The cell is a periodic bicrystal of 130 atoms, with two equivalent boundaries about 17 Å apart. r²SCAN relaxed its atoms (to 0.01 eV/Å, from a shaken start in place of the program's test for saddles) and its third vector, with the other two held at r²SCAN's bulk lattice. The boundary's energy is the bicrystal's excess over the perfect crystal, on the same k-points in the plane. The work of separation is the energy to part one boundary into two faces in the same repeat, so it has no plastic work and no larger reconstruction. The faces are as the cut leaves them, and may keep part of the boundary. r²SCAN relaxed the faces on a coarser mesh, and their energy is on the bicrystal's. The values in PBEsol and RPBE are single points on r²SCAN's structures, scaled evenly to each method's own bulk volume. The bicrystal's mesh has 64 k-points, a Gaussian smearing of 0.15 eV is extrapolated to none, and the smooth cutoff's middle is 450 eV in r²SCAN, 450 eV in PBEsol and 450 eV in RPBE. The search for lower electronic states was on for these energies.", "search": "Potentials only proposed the structures. 3,117 trials, many with annealing, varied the grains' slide and the boundary's number of atoms, in one coincidence cell alone. Most ran on the learned potential NEP89, and the learned potential PET-MAD ranked the best. The first two searches, which were independent, ended on the same energy. r²SCAN relaxed 4 candidates, and this is the lowest that ended soundly, or the simplest within 0.003 J/m² plus 0.7% of it. The cut is the weakest that the potential found among 100 flat and wavy ones, with the two weakest compared in r²SCAN.", "lab_check": "This sort missed its lab check, of clean boundaries in metals. The median of three of our higher-energy boundaries stood for a polycrystal. The energies were measured hot, and ours are at 0 K. Works of separation are unchecked.", "our_tests": "These are of samples from all our crystals. Of 62 boundaries searched again, about three times as long and from other seeds, 4 fell by 3 to 5% in energy and no other by over 1%. In 30, grains 1.7 times as thick changed the energy by 1.3% on average (at most 6.5%), and the excess volume by 0.03 Å (10% of its mean). Relaxing 13 again, with no symmetry and the program's own tolerances and test for saddles, left 12 within 0.5%, while one grain of the other transformed. On six, VASP's r²SCAN was within 3% of our DFT code's in the work of separation, and in the energy within 4%, or 0.003 J/m² for a twin of 0.02.", "geometry": {"disorientation_deg": 60.0, "lower_grain's_directions": {"x": "[1-10]", "y": "[-5-5-8]"}, "r²SCAN_lattice_constants_A": [3.801, 3.801, 3.801], "in_series": ["the misorientation of the (111) twin, on other planes through [1-10], at 76.7° (the plane's inclination to (111))"]}, "boundary_energy_J_m2": {"r²SCAN": 1.262, "PBEsol": 1.384, "RPBE": 1.13}, "work_of_separation_J_m2": {"r²SCAN": 3.9, "PBEsol": 4.21, "RPBE": 3.06}, "agreement": "The methods agree on the sign of the boundary's energy, and span 20% of r²SCAN's value. The methods agree on the sign of the work of separation, and span 29% of r²SCAN's value.", "r²SCAN_plain_faces": {"about": "r²SCAN relaxed the perfect crystal's slab, 14 Å thick or more and in its smallest repeat, at the flat cut on this plane that the potential found weakest. Where the grains' planes differ, it's the mean of their two slabs. The work to those faces is the work of that cleaving less the boundary's energy.", "work_of_cleaving_the_perfect_crystal_J_m2": 5.12, "work_of_separation_to_those_faces_J_m2": 3.86}, "r²SCAN_form": {"about": "A bond joins atoms within 3.24 Å. An atom is disturbed if its nearest shells, of twelve or more atoms, lie, as a root mean square, over a tenth of the shortest bond from their places in either grain. A hole's radius is the distance from its middle to the nearest nucleus. Counts are for one boundary.", "excess_volume_A3_per_A2": 0.32, "repeat_in_coincidence_cells": 1, "repeat's_area_A2": 54.5, "the_boundary's_plane_is": "no mirror or glide plane", "disturbed_atoms_per_nm2": 36.7, "net_bonds_missing_per_nm2": 20.2, "bonds_cut_in_separation_per_nm2": 40.3, "shortest_distances_A": {"bicrystal": {"Rh–Rh": 2.54}, "bulk": {"Rh–Rh": 2.69}}, "roomiest_hole's_radius_A": {"bicrystal": 2.07, "bulk": 1.9}}, "r²SCAN_sites": {"about": "The 12 most disturbed of the boundary's unlike sites, and then the bulk's.", "columns": ["element", "height_over_the_boundary_A", "in_each_repeat", "bonds", "shortest_bond_A", "mean_bond_A", "voronoi_volume_A3", "bader_charge_e"], "rows": [["Rh", -0.52, 1, 11, 2.61, 2.71, 14.5, 0.0], ["Rh", -0.31, 1, 10, 2.54, 2.65, 14.4, 0.0], ["Rh", 1.24, 1, 11, 2.54, 2.7, 14.3, -0.01], ["Rh", -2.05, 1, 10, 2.55, 2.67, 14.7, -0.02], ["Rh", 1.05, 1, 11, 2.63, 2.71, 14.7, 0.01], ["Rh", 0.52, 1, 12, 2.59, 2.7, 13.9, -0.02], ["Rh", 0.84, 1, 11, 2.62, 2.68, 14.3, -0.01], ["Rh", 0.49, 1, 11, 2.55, 2.73, 15.0, 0.0], ["Rh", -0.82, 1, 11, 2.69, 2.76, 15.7, -0.01], ["Rh", 2.08, 1, 11, 2.61, 2.69, 14.5, -0.01], ["Rh", -1.69, 1, 11, 2.6, 2.69, 14.4, -0.02], ["Rh", -2.4, 1, 11, 2.54, 2.65, 13.6, -0.02], ["Rh", "bulk", null, 12, 2.69, 2.69, 13.7, 0.0]]}, "r²SCAN_other_forms": [{"repeat_in_coincidence_cells": 1, "boundary_energy_J_m2": 1.29, "excess_volume_A3_per_A2": 0.28}, {"repeat_in_coincidence_cells": 1, "boundary_energy_J_m2": 1.297, "excess_volume_A3_per_A2": 0.22}], "r²SCAN_structure": {"about": "The relaxed bicrystal, in Cartesian Å. One boundary lies at z = 16.68, and the other at about -1.", "cell": [[2.687, 0.0, 0.0], [0.0, 20.29, 0.0], [0.0, -4.922, 33.357]], "atoms": ["Rh 2.02 0.63 0.04", "Rh 0.67 3.07 0.51", "Rh 0.67 7.30 0.87", "Rh 0.67 11.96 1.22", "Rh 2.02 9.60 1.22", "Rh 2.02 14.31 1.56", "Rh 0.67 16.70 1.86", "Rh 2.02 19.01 1.95", "Rh 0.67 1.04 2.31", "Rh 2.02 3.33 2.71", "Rh 0.67 5.57 2.83", "Rh 2.02 7.87 3.12", "Rh 0.67 10.23 3.39", "Rh 2.02 12.53 3.54", "Rh 0.67 14.87 3.82", "Rh 2.02 17.20 4.08", "Rh 0.67 19.50 4.28", "Rh 2.02 1.52 4.62", "Rh 0.67 3.84 4.93", "Rh 2.02 6.13 5.13", "Rh 0.67 8.44 5.38", "Rh 2.02 10.77 5.62", "Rh 0.67 13.08 5.81", "Rh 2.02 15.40 6.07", "Rh 0.67 17.73 6.34", "Rh 2.02 -0.26 6.59", "Rh 0.67 2.04 6.90", "Rh 2.02 4.35 7.18", "Rh 0.67 6.66 7.40", "Rh 2.02 8.98 7.63", "Rh 0.67 11.31 7.87", "Rh 2.02 13.63 8.10", "Rh 0.67 15.94 8.32", "Rh 2.02 18.25 8.60", "Rh 0.67 0.26 8.91", "Rh 2.02 2.56 9.16", "Rh 0.67 4.89 9.43", "Rh 2.02 7.21 9.69", "Rh 0.67 9.52 9.87", "Rh 2.02 11.85 10.11", "Rh 0.67 14.16 10.37", "Rh 2.02 16.45 10.56", "Rh 0.67 -1.52 10.88", "Rh 2.02 0.79 11.22", "Rh 0.67 3.09 11.41", "Rh 2.02 5.42 11.68", "Rh 0.67 7.76 11.96", "Rh 2.02 10.06 12.10", "Rh 0.67 12.42 12.38", "Rh 2.02 14.72 12.66", "Rh 0.67 16.96 12.78", "Rh 2.02 -1.04 13.18", "Rh 0.67 1.28 13.54", "Rh 2.02 3.59 13.63", "Rh 0.67 5.98 13.93", "Rh 0.67 10.69 14.28", "Rh 2.02 8.33 14.28", "Rh 2.02 12.99 14.63", "Rh 2.02 17.22 14.99", "Rh 0.67 -0.63 15.46", "Rh 0.67 4.14 15.81", "Rh 0.67 14.99 15.86", "Rh 2.02 1.72 15.92", "Rh 2.02 6.42 16.16", "Rh 2.02 10.19 16.37", "Rh 2.02 12.82 17.17", "Rh 0.67 17.56 17.20", "Rh 0.67 8.25 17.52", "Rh 2.02 -0.37 17.72", "Rh 2.02 3.71 17.92", "Rh 2.02 15.37 18.18", "Rh 0.67 10.86 18.50", "Rh 2.02 6.27 18.76", "Rh 0.67 1.69 18.91", "Rh 2.02 -2.50 19.40", "Rh 0.67 13.35 19.43", "Rh 2.02 8.85 19.76", "Rh 0.67 4.37 20.06", "Rh 2.02 -0.09 20.34", "Rh 0.67 15.79 20.49", "Rh 2.02 11.37 20.76", "Rh 0.67 6.88 21.01", "Rh 2.02 2.40 21.25", "Rh 0.67 -2.01 21.61", "Rh 2.02 13.83 21.74", "Rh 0.67 9.39 22.01", "Rh 2.02 4.93 22.31", "Rh 0.67 0.48 22.57", "Rh 2.02 16.29 22.77", "Rh 0.67 11.87 23.04", "Rh 2.02 7.42 23.29", "Rh 0.67 2.97 23.53", "Rh 2.02 -1.47 23.84", "Rh 0.67 14.34 24.03", "Rh 2.02 9.90 24.29", "Rh 0.67 5.47 24.57", "Rh 2.02 1.02 24.83", "Rh 0.67 -3.45 25.01", "Rh 2.02 12.40 25.32", "Rh 0.67 7.95 25.57", "Rh 2.02 3.50 25.81", "Rh 0.67 -0.93 26.08", "Rh 2.02 14.88 26.28", "Rh 0.67 10.44 26.54", "Rh 2.02 5.98 26.84", "Rh 0.67 1.54 27.12", "Rh 2.02 -2.91 27.24", "Rh 0.67 12.97 27.60", "Rh 2.02 8.49 27.84", "Rh 0.67 4.00 28.09", "Rh 2.02 -0.42 28.36", "Rh 0.67 15.45 28.51", "Rh 2.02 11.00 28.79", "Rh 0.67 6.51 29.09", "Rh 2.02 2.02 29.42", "Rh 0.67 -2.42 29.45", "Rh 2.02 13.68 29.94", "Rh 0.67 9.10 30.10", "Rh 2.02 4.51 30.35", "Rh 0.67 0.00 30.68", "Rh 0.67 11.66 30.94", "Rh 0.67 -4.55 31.13", "Rh 2.02 7.12 31.33", "Rh 2.02 -2.19 31.66", "Rh 0.67 2.55 31.68", "Rh 0.67 5.18 32.48", "Rh 0.67 8.94 32.70", "Rh 0.67 13.64 32.94", "Rh 2.02 0.37 32.99", "Rh 2.02 11.23 33.05"]}, "notes_on_the_results": {"doubts": ["In r²SCAN the cleaved cell is spin-polarised."]}, "run_times": ["search for the boundary's low forms, on the learned potential NEP89 (in LAMMPS) and the learned potential PET-MAD, 2 runs: 1,522 to 1,619 s each on 16 vCPUs (AMD EPYC).", "r²SCAN relaxation of the bulk, in our DFT code (1 atoms): 15 s on 16 vCPUs (AMD EPYC).", "r²SCAN relaxation of one form of the boundary, with single points of it and of the perfect crystal, in our DFT code, 4 runs (130 to 131 atoms): 268 to 542 s each on 32 vCPUs (AMD EPYC, Intel Xeon).", "r²SCAN single points of the bicrystal and the perfect crystal, in our DFT code, 3 runs (130 to 131 atoms): 1,768 to 9,030 s each on 32 vCPUs (AMD EPYC, Intel Xeon).", "search for the weakest cut, on the learned potential PET-MAD (130 atoms): 87 s on 16 vCPUs (AMD EPYC).", "r²SCAN relaxation and single point of the cleaved cell, in our DFT code, 2 runs (130 atoms): 4,498 to 7,590 s each on 32 vCPUs (AMD EPYC, Intel Xeon).", "PBEsol relaxation of the bulk, in our DFT code (1 atoms): 12 s on 16 vCPUs (AMD EPYC).", "PBEsol single points of the bicrystal and the perfect crystal, in our DFT code (130 atoms): 861 s on 32 vCPUs (AMD EPYC 9755).", "PBEsol single point of the cleaved cell, in our DFT code (130 atoms): 1,266 s on 32 vCPUs (Intel Xeon).", "RPBE relaxation of the bulk, in our DFT code (1 atoms): 13 s on 16 vCPUs (AMD EPYC).", "RPBE single points of the bicrystal and the perfect crystal, in our DFT code (130 atoms): 1,186 s on 32 vCPUs (Intel Xeon).", "RPBE single point of the cleaved cell, in our DFT code (130 atoms): 609 s on 32 vCPUs (AMD EPYC).", "search for the perfect crystal's weakest flat cut, on the learned potential PET-MAD (56 atoms): 28 s on 8 vCPUs (Intel Xeon).", "r²SCAN relaxation and single point of the cleaved cell, in our DFT code, 2 runs (56 atoms): 1,494 to 2,878 s each on 16 vCPUs (Intel Xeon 6975P-C)."]}